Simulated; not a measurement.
{"formula": "Li7NbO6", "space_group": "R3", "property": "large polarons", "method": {"name": "r²SCAN, by Fröhlich's model and Feynman's solution of it, from the band masses, the Born charges and the vibrations at Γ", "program": "dft", "known_error": "In our tests on six simple semiconductors and halides, the electrons' coupling lay within 20% of the value that follows from measurements in five (listed by Devreese, arXiv:cond-mat/0004497) and was half of it in CuCl (whose measured phonon we took from memory), and holes, edges of d or f bands and compounds of Pb, Bi or Po weren't tested."}, "notes": ["Masses are in electron masses, at the polar phonons' energy from each band edge, and α is the Fröhlich coupling. The model leaves out short-range forces, which can trap a carrier whatever its α.", "Here k is in the reciprocal vectors of the cell that is given.", "The remaining notes are on the crystal's structure and ground state.", "In a wide-gap oxide of Ti, V, Nb, Ta, Mo or W, the gap in r²SCAN is typically 0 to 15% below the measured edge of absorption, by our tests."], "values": {"electron_frohlich_coupling": 5.93, "electron_polaron_binding_meV": null, "electron_polaron_mass_m_e": null, "hole_frohlich_coupling": 4.3, "hole_polaron_binding_meV": 383, "hole_polaron_mass_m_e": null, "mean_longitudinal_polar_phonon_meV": 84}, "structure": {"cell": {"a": 5.516, "c": 14.576}, "sites": [["Li", "3a", 0, 0, 0], ["Li", "9b", 0.0065, 0.3886, 0.4619], ["Li", "9b", 0.0151, 0.7278, 0.5645], ["Nb", "3a", 0, 0, 0.3477], ["O", "9b", 0.0486, 0.6771, 0.095], ["O", "9b", 0.0549, 0.3531, 0.932]], "relaxed_in": "r²SCAN", "starting_structure": "a calculated one from the Materials Project"}, "ground_state": {"method": "r²SCAN", "program": "dft", "energy_above_hull_meV_per_atom": 39, "magnetic_order": "none"}, "notes_on_the_results": {"notes": ["ε∞ is 3.39 and ε₀ is 13.6, and 1/ε∞ − 1/ε₀, as a mean over directions, is 0.221. The longitudinal polar modes that screen most lie between 50 and 99 meV.", "Electrons, at the zone-boundary point k = (0.5, 0, 0.5): the conductivity mass is 5.1, and α uses ⟨√m⟩² = 4.3. Summed over the polar modes, α is 5.93, and with a mean phonon of 84 meV the length √(ħ/2mω) is 3.2 Å. The polaron is bound by 559 meV, and its mass is 45. With the band's anisotropy, the coupling adds to the polaron's mass, to first order, as α = 7.28 would in a round band. By direction and band, the masses run from about 1.8 to 12 or more, so one mass stands for them only roughly. The polaron's binding and mass count as no value, since so strongly coupled a carrier may well trap itself and hop, which a large polaron's model doesn't describe. Many carriers would lie further from the edge than the band was followed, so the conductivity mass and the polaron's mass are rough.", "Holes, at Γ: the conductivity mass is 2.5, and α uses ⟨√m⟩² = 2.3. Summed over the polar modes, α is 4.30, and with a mean phonon of 83 meV the length √(ħ/2mω) is 4.5 Å. The polaron is bound by 383 meV, and its mass is 11. With the band's anisotropy, the coupling adds to the polaron's mass, to first order, as α = 6.17 would in a round band. By direction and band, the masses run from about 0.54 to 5.3 or more, so one mass stands for them only roughly. The polaron's mass counts as no value, since at so strong a coupling it rises steeply with any error in α, and the carrier may trap itself. Many carriers would lie further from the edge than the band was followed, so the conductivity mass and the polaron's mass are rough.", "Each band within 0.12 eV of an edge is calculated out to 0.4 Å⁻¹ from it, and interpolated smoothly between the calculated directions. The conductivity mass is from the carriers' mean squared speed in those bands, by Boltzmann's weights. Their kT is set to two fifths of the phonons' energy, so that a parabolic band's current would be carried at that energy.", "For the coupling and the range of masses, a band is taken as a parabola in each direction, which understates α and the polaron's mass where it flattens further out. Where it doesn't reach the phonons' energy, the parabola is fitted where it comes nearest to that, and is rough. In the coupling, a split-off band counts by its Boltzmann factor at 300 K, or is left out if it's over 0.04 eV away and flat in some direction. A polaron's mass is the conductivity mass times the factor that Feynman's whole solution gives for the ellipsoid that best fits its band."]}, "run_times": {"this_property": ["r²SCAN DFPT Γ-point phonons, permittivity and Born charges with their ground state (14 atoms, 4×4×4 k-mesh, further k-points of its own for the field's response): 20 s on 16 vCPUs (AMD EPYC).", "r²SCAN single point with band energies (14 atoms, 4×4×4 k-mesh, bands at 189 k-points): 10 s on 16 vCPUs (AMD EPYC).", "r²SCAN single point with band energies, 7 runs (14 atoms, 4×4×4 k-mesh): from 7 s to 29 s (both of those: bands at 19 k-points) on 4 vCPUs, summing to 1.8 min.", "Together these used 15 vCPU-minutes."]}}